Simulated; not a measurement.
{"formula": "Cs2Li2GeO4", "space_group": "P-1", "property": "phonon spectrum", "method": {"name": "harmonic phonons by finite displacements in r²SCAN", "program": "The DFT code for the forces and phonopy 4.13 for the interpolation, with our own scripts for the force constants and sums", "known_error": "In our tests of r²SCAN on insulators without moments, the highest optical frequency at Γ, without any longitudinal shift, was typically 1.3% from the measured one (91 crystals) and the entropy at 298 K 1.2% (62), with nine in ten within about 6 and 4%, but one soft polar mode was 30% too low."}, "notes": ["The force constants are from frozen waves at 8 distinct wavevectors, on a superlattice that is at least 11 Å across.", "The LO–TO splitting is from Born charges and ε∞ found by perturbation theory with r²SCAN.", "The optical frequencies at Γ are without the shift of the longitudinal modes.", "The sums over the modes are given whether or not the crystal survives to each temperature, and leave out anharmonicity and thermal expansion.", "An instability between the calculated wavevectors could be missed, as could a weak one to a uniform strain.", "The Debye temperature is that of a Debye spectrum with the same mean frequency, and can lie far from the usual one, which rests on the sound waves.", "The dispersion's lines are in the reciprocal axes of the conventional cell, and run from Γ up to the wave that doubles the primitive cell. A point with * is interpolated, which is least sure for the lowest branches, and can make a real mode imaginary. At ζ = 0 the longitudinal modes have their shift for that direction.", "Wavevectors q are in the reciprocal axes of the conventional cell.", "The remaining notes are on the crystal's structure and ground state.", "The gap in r²SCAN is typically 20 to 30% too narrow, by our tests."], "structure": {"cell": {"a": 5.678, "b": 5.825, "c": 9.434, "alpha": 84.25, "beta": 76.22, "gamma": 86.99}, "sites": [["Cs", "2i", 0.0174, 0.1487, 0.2875], ["Cs", "2i", 0.2859, 0.7306, 0.016], ["Li", "2i", 0.1946, 0.5866, 0.4215], ["Li", "2i", 0.4322, 0.1835, 0.4397], ["Ge", "2i", 0.3615, 0.3182, 0.7054], ["O", "2i", 0.1426, 0.3599, 0.5958], ["O", "2i", 0.2353, 0.2006, 0.8826], ["O", "2i", 0.4063, 0.8608, 0.3988], ["O", "2i", 0.4811, 0.4291, 0.2902]], "relaxed_in": "r²SCAN", "starting_structure": "a measured one from the Crystallography Open Database"}, "values": {"has_imaginary_modes": false, "highest_frequency_cm-1": 774, "optical_frequencies_at_gamma_cm-1": [48, 51, 52, 56, 64, 69, 70, 81, 91, 97, 100, 105, 112, 126, 146, 165, 175, 182, 193, 198, 213, 283, 288, 294, 301, 314, 318, 338, 343, 355, 359, 371, 385, 401, 416, 435, 454, 456, 466, 485, 542, 549, 582, 630, 652, 678, 695, 715, 721, 746, 756], "highest_longitudinal_frequency_at_gamma_cm-1": 774, "frequencies_at_zone_boundary_cm-1": {"q = (1/2, 1/2, 0)": [22, 34, 44, 52, 52, 56, 70, 73, 80, 83, 85, 88, 108, 114, 122, 133, 136, 152, 168, 177, 179, 205, 205, 232, 269, 276, 292, 303, 310, 317, 341, 347, 363, 363, 388, 394, 398, 410, 425, 435, 447, 480, 525, 540, 544, 574, 659, 665, 680, 713, 716, 717, 752, 755], "q = (1/2, 1/2, 1/2)": [29, 39, 46, 50, 50, 55, 68, 75, 78, 83, 86, 92, 99, 117, 129, 137, 138, 143, 166, 174, 178, 205, 211, 229, 264, 283, 292, 293, 309, 322, 334, 348, 365, 367, 390, 393, 399, 411, 425, 436, 448, 477, 524, 539, 544, 576, 659, 665, 678, 713, 716, 721, 750, 755], "q = (0, 0, 1/2)": [30, 35, 37, 41, 44, 52, 56, 65, 66, 75, 86, 88, 93, 103, 114, 118, 122, 149, 161, 174, 182, 192, 199, 219, 287, 288, 297, 302, 316, 318, 338, 352, 354, 359, 370, 385, 402, 419, 434, 456, 462, 466, 485, 542, 581, 582, 630, 652, 695, 696, 722, 734, 758, 764], "q = (0, 1/2, 0)": [34, 43, 44, 47, 54, 55, 63, 71, 73, 82, 88, 91, 97, 108, 109, 122, 132, 160, 168, 170, 176, 201, 204, 236, 265, 288, 294, 302, 310, 321, 338, 356, 358, 367, 370, 389, 404, 418, 432, 436, 458, 472, 496, 542, 550, 580, 649, 662, 694, 695, 718, 742, 748, 755], "q = (1/2, 0, 0)": [35, 38, 46, 53, 53, 56, 65, 70, 75, 86, 88, 96, 98, 106, 109, 132, 143, 147, 155, 174, 179, 201, 208, 212, 278, 284, 294, 310, 317, 326, 335, 342, 359, 366, 370, 395, 398, 414, 419, 435, 482, 488, 508, 530, 551, 582, 651, 655, 681, 713, 714, 739, 748, 748], "q = (0, 1/2, 1/2)": [35, 35, 49, 49, 53, 58, 64, 66, 77, 82, 84, 90, 97, 97, 111, 123, 146, 160, 169, 172, 178, 198, 200, 236, 266, 278, 288, 307, 310, 322, 337, 358, 362, 367, 372, 389, 404, 424, 432, 433, 456, 471, 495, 543, 548, 584, 648, 658, 694, 700, 720, 729, 754, 757], "q = (1/2, 0, 1/2)": [38, 40, 48, 52, 53, 58, 60, 63, 80, 85, 89, 95, 102, 107, 107, 126, 142, 150, 155, 177, 179, 201, 208, 218, 278, 283, 289, 304, 312, 323, 335, 349, 359, 368, 372, 395, 397, 416, 417, 435, 480, 487, 510, 533, 553, 581, 651, 653, 678, 710, 719, 735, 747, 751]}, "dispersion_cm-1": {"(ζ, 0, 0)": {"ζ = 0": [0, 0, 0, 48, 51, 52, 56, 66, 69, 71, 81, 93, 99, 105, 112, 120, 126, 146, 165, 175, 182, 194, 200, 213, 288, 289, 294, 303, 314, 327, 338, 344, 359, 359, 385, 389, 401, 416, 435, 456, 459, 480, 502, 542, 551, 582, 652, 655, 684, 695, 721, 736, 754, 756], "ζ = 1/4*": [26, 32, 43, 50, 52, 56, 57, 65, 70, 79, 84, 95, 97, 107, 113, 127, 132, 148, 165, 171, 183, 191, 204, 211, 284, 288, 293, 307, 316, 327, 336, 342, 357, 365, 384, 393, 396, 411, 429, 437, 477, 487, 503, 536, 550, 582, 651, 655, 682, 703, 719, 736, 749, 755], "ζ = 1/2": [35, 38, 46, 53, 53, 56, 65, 70, 75, 86, 88, 96, 98, 106, 109, 132, 143, 147, 155, 174, 179, 201, 208, 212, 278, 284, 294, 310, 317, 326, 335, 342, 359, 366, 370, 395, 398, 414, 419, 435, 482, 488, 508, 530, 551, 582, 651, 655, 681, 713, 714, 739, 748, 748]}, "(0, ζ, 0)": {"ζ = 0": [0, 0, 0, 48, 51, 52, 56, 65, 69, 70, 81, 92, 99, 105, 112, 120, 126, 146, 166, 175, 182, 193, 203, 213, 287, 288, 294, 310, 314, 320, 338, 346, 357, 359, 383, 385, 401, 419, 435, 456, 466, 474, 491, 542, 550, 582, 652, 655, 683, 695, 721, 742, 752, 756], "ζ = 1/4*": [27, 30, 44, 46, 51, 52, 57, 63, 70, 80, 83, 93, 100, 105, 112, 120, 130, 155, 161, 176, 181, 197, 199, 225, 272, 290, 295, 305, 317, 319, 337, 349, 359, 366, 376, 388, 402, 418, 433, 445, 464, 471, 495, 543, 549, 581, 650, 660, 688, 694, 720, 744, 748, 756], "ζ = 1/2": [34, 43, 44, 47, 54, 55, 63, 71, 73, 82, 88, 91, 97, 108, 109, 122, 132, 160, 168, 170, 176, 201, 204, 236, 265, 288, 294, 302, 310, 321, 338, 356, 358, 367, 370, 389, 404, 418, 432, 436, 458, 472, 496, 542, 550, 580, 649, 662, 694, 695, 718, 742, 748, 755]}, "(0, 0, ζ)": {"ζ = 0": [0, 0, 0, 48, 52, 52, 56, 68, 69, 80, 81, 96, 97, 105, 112, 115, 126, 146, 167, 175, 182, 193, 198, 213, 287, 288, 294, 302, 314, 318, 338, 354, 355, 359, 371, 385, 401, 420, 435, 456, 463, 466, 485, 542, 581, 582, 631, 652, 695, 697, 721, 734, 756, 766], "ζ = 1/4*": [18, 21, 26, 46, 49, 52, 56, 65, 69, 77, 82, 92, 98, 105, 112, 114, 125, 148, 164, 175, 181, 193, 198, 216, 287, 288, 296, 302, 315, 318, 338, 353, 354, 359, 371, 385, 402, 420, 435, 456, 462, 466, 485, 542, 581, 582, 631, 652, 695, 696, 721, 734, 757, 765], "ζ = 1/2": [30, 35, 37, 41, 44, 52, 56, 65, 66, 75, 86, 88, 93, 103, 114, 118, 122, 149, 161, 174, 182, 192, 199, 219, 287, 288, 297, 302, 316, 318, 338, 352, 354, 359, 370, 385, 402, 419, 434, 456, 462, 466, 485, 542, 581, 582, 630, 652, 695, 696, 722, 734, 758, 764]}}, "density_of_states": {"bin_width_cm-1": 40, "percent_of_modes": [3, 14, 10, 6, 7, 4, 2, 8, 7, 7, 6, 3, 2, 4, 2, 0, 4, 5, 6, 0]}, "mean_frequency_cm-1": 315, "mean_frequency_by_element_cm-1": {"Cs": 69, "Li": 423, "Ge": 286, "O": 392}, "debye_temperature_of_the_mean_frequency_K": 605, "widest_gap_cm-1": 46, "branch_groups": [{"branches": 24, "range_cm-1": [0, 236], "kinetic_energy_percent": {"Cs": 50, "O": 33, "Ge": 15}}, {"branches": 22, "range_cm-1": [264, 585], "kinetic_energy_percent": {"Li": 51, "O": 43}}, {"branches": 8, "range_cm-1": [631, 774], "kinetic_energy_percent": {"O": 82, "Ge": 14}}], "zero_point_energy_meV_per_atom": 58.7, "vibrational_free_energy_meV_per_atom": {"50 K": 58, "100 K": 54, "200 K": 40, "298 K": 17, "600 K": -90, "1000 K": -288}, "vibrational_entropy_J_per_K_mol_atoms": {"50 K": 4.0, "100 K": 9.4, "200 K": 18.6, "298 K": 25.9, "600 K": 41.2, "1000 K": 53.4}, "isochoric_heat_capacity_J_per_K_mol_atoms": {"50 K": 5.8, "100 K": 10.3, "200 K": 16.4, "298 K": 19.8, "600 K": 23.3, "1000 K": 24.3}, "isochoric_specific_heat_at_298_K_J_per_g_K": 0.428, "mean_on_site_force_constant_N_per_m": {"Cs": 47, "Li": 79, "Ge": 568, "O": 191}, "rms_displacement_along_one_axis_at_298_K_Å": {"Cs": 0.141, "Li": 0.12, "Ge": 0.093, "O": 0.12}, "rms_displacement_along_one_axis_at_0_K_Å": {"Cs": 0.047, "Li": 0.081, "Ge": 0.039, "O": 0.065}, "rms_displacement_by_axis_at_298_K_Å": {"Cs": {"a": 0.133, "b": 0.133, "c": 0.147}, "Li": {"a": 0.115, "b": 0.113, "c": 0.129}, "Ge": {"a": 0.085, "b": 0.088, "c": 0.104}, "O": {"a": 0.112, "b": 0.119, "c": 0.127}}}, "ground_state": {"method": "r²SCAN", "program": "dft", "energy_above_hull_meV_per_atom": 0, "magnetic_order": "none"}, "notes_on_the_results": {"notes": ["The zone's boundary is listed only where a wave doubles the cell. The softest mode there has 86% of its kinetic energy on Cs. Cs moves furthest."]}, "run_times": {"this_property": ["r²SCAN single point, 55 runs (18 atoms, 32 k-points): 14 to 25 s each on 4 vCPUs (AMD EPYC), summing to 18 min.", "r²SCAN single point, 189 runs (36 atoms, 16 k-points): 8 to 21 s each on 16 vCPUs (AMD EPYC), summing to 40 min.", "r²SCAN DFPT permittivity and Born charges with their ground state (18 atoms, 32 k-points, further k-points of its own for the field's response): 18 s on 16 vCPUs (AMD EPYC).", "phonopy, phonon spectrum and thermal properties from given force constants (18 atoms): 6 s on 4 vCPUs (AMD EPYC).", "phonopy, phonon density of states from given force constants (18 atoms): 3 s on 4 vCPUs (AMD EPYC).", "phonopy, phonon dispersion from given force constants (18 atoms): 1 s on 4 vCPUs (AMD EPYC).", "Together these used 12 vCPU-hours."]}}